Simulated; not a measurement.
{"material": "amorphous Ge₃₉Sb₂₈Se₃₃", "family": "selector and phase-change alloys", "design": {"base": "Ge", "second": "Sb", "second_percent": 28, "third": "Se", "third_percent": 33, "fourth": null, "fourth_percent": 0}, "nominal_atomic_percent": {"Ge": 39.0, "Sb": 28.0, "Se": 33.0}, "method": "One cell of this glass, which learned potentials quenched from the melt and DFT then relaxed. One cell's values scatter about the glass's. The melts were cooled under a load, which was chosen to bring six trial glasses near their measured densities. So fast a quench leaves more disorder than a real glass has, and the composition may really crystallise or unmix. VASP then calculated the cells in r²SCAN+rVV10 at one k-point, without spin. A cell counts as relaxed if no force is over 0.15 eV/Å. A learned potential proposes how the ions follow a strain or a field, and directions in which it slides are pinned. That can leave one cell's modulus a fifth too high. The moduli are Voigt's averages, an upper bound. Neighbours are counted within 0.4 Å of the sum of their covalent radii but not across four-membered rings, and their means are over the atoms. The mean bond length averages each kind of bond's median. The formation energy is from the elements' crystals and molecules, whose runs had their own cutoff and k-meshes, with no correction. The electrons' responses are plain r²SCAN's. The spectrum is of independent electrons on a finer mesh, with the empty bands raised by HSE06's shift. Tauc's line is fitted where α is 100,000 to 400,000 per cm. The index is at 1550 nm, from that spectrum alone. The index leaves out the defects' absorption, below the Tauc gap or under 0.25 eV in r²SCAN. A nearly gapless cell's index can be a fifth from the others'.", "check_against_measurements": {"summary": "Against measurements on chalcogenide films and glasses, this method's mean error, and its root-mean-square error in a change, were: density 3% low and 4% (32 cases, and 1 with no value); Young's modulus 14% low and 20% (32 cases); index 7% high and 11% (18 cases); dielectric constant κ 4% high and 24% (8 cases, and 2 with no value); Tauc gap 22% low and 29% (27 cases). Over amorphous materials of all sorts, they were 1% high and 2% for 50 bond lengths, and 1% high and 13% for 53 coordination numbers. Between like materials the Tauc gap did no better than predicting no change. There were too few cases to judge dielectric constant κ. No formation energy or thermal conductivity was compared.", "properties": {"density": {"bar": "met", "least_change_taken_as_resolved": "10%"}, "Young's modulus": {"bar": "missed, with an error in a change of 20%, against a bar of 13% and 44% for predicting no change", "least_change_taken_as_resolved": "22%"}, "refractive index": {"bar": "missed, with an error in a change of 11%, against a bar of 3.5% and 22% for predicting no change", "least_change_taken_as_resolved": "13%"}, "mean bond length": {"bar": "missed, with an error in a change of 2.7% among films, against a bar of 2% and 22% for predicting no change", "least_change_taken_as_resolved": "4%"}, "mean coordination number": {"bar": "missed, with an error in a change of 13% (15% among films), against a bar of 10% and 69% for predicting no change", "least_change_taken_as_resolved": "17%"}}, "failed": {"Tauc gap, between like materials": "an error in a change of 29%, against a bar of 9% and 24% for predicting no change"}}, "atoms_in_the_cell": {"Ge": 39, "Sb": 28, "Se": 33}, "density_g_per_cm3": 5.236, "youngs_modulus_gpa": 35.179, "mean_coordination": 3.14, "mean_bond_length_angstrom": 2.593, "formation_energy_ev_per_atom": -0.015, "refractive_index": 4.436, "tauc_gap_ev": 0.545, "bulk_modulus_gpa": 24.728, "shear_modulus_gpa": 13.928, "hse06_gap_between_levels_at_gamma_ev": 0.553, "failures": ["It gave no response to a field. Its gap in r²SCAN is under 0.25 eV, which is too narrow for a finite field."], "structure_from_the_learned_potential": {"cubic_cell_side_angstrom": 14.065, "positions_angstrom": {"Ge": [[11.488, 8.329, 3.584], [12.719, 10.276, 12.335], [13.754, 2.244, 7.747], [4.609, 2.652, 11.903], [11.14, 5.305, 7.077], [7.711, 10.712, 3.029], [9.516, 12.676, 12.203], [12.751, 11.738, 10.284], [5.486, 1.29, 1.158], [0.874, 8.601, 3.675], [11.81, 3.547, 8.693], [1.099, 6.485, 2.167], [10.382, 9.17, 12.422], [6.771, 3.022, 4.098], [9.691, 12.546, 6.374], [1.98, 8.901, 10.654], [9.835, 11.187, 8.462], [12.171, 0.226, 0.071], [9.607, 9.777, 4.44], [4.526, 6.025, 0.021], [7.418, 9.224, 1.028], [9.378, 1.956, 1.263], [4.262, 12.353, 11.861], [7.702, 0.225, 12.2], [13.497, 5.836, 6.364], [5.761, 7.041, 7.946], [2.073, 11.134, 11.822], [13.683, 2.38, 5.288], [4.711, 4.371, 4.565], [10.878, 0.497, 6.937], [11.031, 13.548, 10.497], [3.441, 0.556, 12.476], [6.741, 10.41, 6.783], [0.586, 10.85, 13.954], [2.107, 5.366, 7.515], [9.042, 9.456, 6.874], [3.303, 6.787, 11.192], [3.832, 8.67, 2.213], [9.23, 6.988, 7.171]], "Sb": [[5.116, 9.523, 8.704], [0.974, 0.833, 11.491], [12.837, 6.379, 0.69], [3.01, 0.554, 1.03], [5.923, 10.25, 13.061], [2.475, 4.25, 12.309], [7.073, 13.021, 6.458], [9.907, 1.622, 9.122], [9.945, 4.206, 4.929], [12.024, 2.406, 1.666], [6.251, 3.47, 13.845], [8.833, 2.576, 12.751], [3.944, 12.532, 4.192], [3.922, 1.368, 7.951], [1.662, 3.06, 0.882], [5.495, 10.05, 4.44], [2.962, 9.497, 6.721], [1.783, 2.712, 9.328], [12.313, 7.13, 9.606], [7.016, 0.103, 9.54], [8.767, 13.46, 2.182], [5.875, 2.798, 9.521], [6.664, 13.157, 0.249], [5.579, 6.817, 5.255], [0.413, 12.591, 5.138], [10.696, 12.14, 0.469], [1.138, 12.578, 9.805], [3.278, 4.852, 2.354]], "Se": [[13.881, 8.156, 11.628], [2.67, 12.64, 6.534], [6.137, 0.862, 3.458], [8.422, 6.532, 4.937], [13.078, 8.085, 5.452], [2.357, 7.643, 0.336], [13.128, 14.002, 7.641], [13.049, 9.458, 2.187], [5.992, 7.314, 1.745], [10.262, 7.137, 11.17], [12.178, 4.076, 13.755], [9.556, 8.302, 0.446], [3.208, 3.392, 6.176], [8.179, 3.841, 2.295], [10.935, 11.805, 4.458], [12.994, 4.697, 10.407], [4.686, 12.877, 9.51], [8.018, 2.827, 6.11], [0.302, 13.352, 14.029], [13.768, 4.507, 4.291], [12.134, 10.39, 8.44], [5.408, 7.552, 12.114], [11.106, 6.191, 2.634], [4.207, 10.734, 0.946], [0.823, 0.829, 3.951], [4.163, 5.655, 9.124], [11.808, 1.256, 11.979], [11.358, 1.68, 4.898], [1.807, 11.507, 3.136], [2.859, 6.993, 5.704], [7.754, 6.122, 8.823], [1.108, 8.845, 8.416], [8.653, 10.552, 11.45]]}}, "structure_relaxed_by_dft": {"cubic_cell_side_angstrom": 14.105, "positions_angstrom": {"Ge": [[11.572, 8.375, 3.617], [12.729, 10.326, 12.427], [13.815, 2.242, 7.875], [4.689, 2.657, 11.868], [11.088, 5.335, 7.181], [7.83, 10.767, 3.125], [9.519, 12.825, 12.311], [12.794, 11.809, 10.392], [5.403, 1.442, 1.236], [0.961, 8.64, 3.745], [11.887, 3.602, 8.815], [1.092, 6.552, 2.147], [10.37, 9.264, 12.477], [6.949, 2.981, 4.042], [9.732, 12.575, 6.504], [2.0, 8.858, 10.561], [9.813, 11.245, 8.608], [12.259, 0.246, 0.142], [9.67, 9.729, 4.537], [4.081, 5.995, 13.842], [7.484, 9.264, 1.156], [9.454, 1.93, 1.268], [4.257, 12.343, 11.851], [7.669, 0.317, 12.204], [13.463, 6.071, 6.668], [5.627, 6.948, 7.834], [2.125, 11.027, 11.891], [13.738, 2.388, 5.433], [4.927, 4.34, 4.38], [10.905, 0.52, 7.026], [11.082, 13.632, 10.609], [3.533, 0.543, 12.507], [6.742, 10.411, 6.776], [0.583, 10.843, 14.048], [1.96, 4.995, 6.912], [9.054, 9.492, 6.987], [3.206, 6.642, 10.88], [3.86, 8.713, 2.165], [9.16, 7.006, 7.297]], "Sb": [[5.071, 9.437, 8.652], [1.126, 0.806, 11.37], [12.861, 6.424, 0.678], [2.979, 0.481, 1.021], [6.048, 10.88, 13.508], [2.441, 4.214, 12.263], [7.077, 13.075, 6.43], [9.967, 1.699, 9.219], [9.994, 4.254, 4.978], [12.123, 2.46, 1.701], [6.246, 3.543, 13.867], [8.823, 2.646, 12.819], [3.917, 12.532, 4.154], [4.033, 1.345, 7.778], [1.644, 3.011, 0.938], [5.541, 10.076, 4.395], [2.929, 9.502, 6.676], [1.942, 2.65, 9.258], [12.366, 7.219, 9.672], [7.119, 14.073, 9.425], [8.854, 13.424, 2.418], [5.967, 2.676, 9.446], [6.845, 13.47, 0.382], [5.551, 6.835, 5.144], [0.385, 12.579, 5.31], [10.734, 12.216, 0.523], [1.187, 12.477, 9.843], [3.303, 4.828, 2.245]], "Se": [[13.89, 8.187, 11.647], [2.761, 12.531, 6.573], [6.167, 0.845, 3.486], [8.404, 6.57, 5.008], [13.132, 8.251, 5.524], [2.266, 7.732, 0.255], [13.153, 14.027, 7.757], [13.124, 9.508, 2.216], [5.939, 7.434, 1.482], [10.229, 7.291, 11.129], [12.254, 4.109, 13.806], [9.554, 8.303, 0.439], [3.433, 3.048, 5.732], [8.346, 3.877, 2.319], [10.949, 11.829, 4.557], [13.051, 4.803, 10.522], [4.835, 12.672, 9.546], [8.07, 2.867, 6.158], [0.325, 13.339, 13.947], [0.039, 4.608, 4.656], [12.119, 10.449, 8.543], [5.16, 7.348, 12.014], [11.22, 6.202, 2.707], [4.091, 10.946, 1.123], [0.741, 0.76, 4.064], [3.975, 5.496, 8.845], [11.86, 1.283, 12.114], [11.398, 1.733, 4.997], [1.685, 11.556, 3.213], [2.801, 6.925, 5.527], [7.608, 6.173, 8.894], [1.026, 9.049, 8.36], [8.611, 10.678, 11.612]]}}, "run_times": ["melt and quench on a learned NEP in LAMMPS, and an anneal on PET-MAD-S 1.6, 6 runs (100 atoms): 1,299 to 1,383 s each on 4 vCPUs (AMD EPYC).", "r²SCAN+rVV10 relaxation in VASP, 6 runs (100 atoms): 438 to 1,262 s each on 16 vCPUs (AMD EPYC).", "r²SCAN response to a field in VASP, with no result, 2 runs: 84 to 92 s each on 16 vCPUs (AMD EPYC).", "r²SCAN+rVV10 elastic constants in VASP, 6 runs (100 atoms): 588 to 1,357 s each on 16 vCPUs (AMD EPYC).", "HSE06 levels in VASP, 4 runs (100 atoms): 154 to 244 s each on 16 vCPUs (AMD EPYC).", "r²SCAN optical spectrum in VASP, 4 runs (100 atoms): 397 to 564 s each on 16 vCPUs (AMD EPYC).", "r²SCAN response to a field in VASP, 2 runs (100 atoms): 2,522 to 3,357 s each on 16 vCPUs (AMD EPYC).", "r²SCAN+rVV10 force constants in VASP, 2 runs (100 atoms): 683 to 711 s each on 16 vCPUs (AMD EPYC)."]}